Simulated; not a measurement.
{"series": "A free film of a compound in the phase monoclinic (P2₁/c) with (-111) faces, 4 layers of cations thick, at its crystal's own lattice, bare", "what_changes": "the compound", "about": "These values are gathered from the members' own records, and the series may have further members that aren't given here. A pair of members is compared in the methods that have both. The methods disagree on it if two put it in opposite orders, each by more than any stated margin, and it's otherwise too close to tell if one is within that margin. Signs are counted likewise. A percentage is null where the mean size is within the margin. Agreement between methods doesn't show that they're right.", "quantities": [{"quantity": "the mean surface energy of its two faces, in J/m²", "methods_and_checks": ["Single points, in VASP unless another code is named, on r²SCAN+rVV10 structures that the learned potential PET-MAD searched, at 0 K with static nuclei. One-shot HSE06 is HSE06's energy and levels on r²SCAN+rVV10's orbitals, without self-consistency. r²SCAN+rVV10's bare surface energies, as means over Wulff shapes, against 17 measured on oxides, nearly all by calorimetry on powders: 28% off on average (our mark is 25%), and 7 are too large in size; the changes between them are 79% off (mark 50%), and 37 of 49 go the right way. This missed our marks. The measurements disagree too: monoclinic ZrO2 has 3.45 J/m² by its heat of solution (Radha et al., 2009), and 1.93 by that of adsorbing water (Drazin and Castro, 2015). r²SCAN+rVV10's shifts of the outer atoms, against 18 from diffraction on TiO2, Al2O3, MgO and ZnO: 64% off on average (our mark is 40%), and 12 are too large in size; 16 of 18 have the right sign. This missed our marks. A search with twice the effort, from another seed, found a lower form, by over 0.02 J/m², in 0 of 40 bare films that keep their phase. The largest gain was 0.00 J/m², or 0% of their mean surface energy. The records give the forms so found, but a film with no such start may have missed as much."], "members": [{"member": "HfO2", "r²SCAN+rVV10": 1.502, "r²SCAN": 1.261, "PBEsol": 1.177, "LDA": 1.396, "one-shot HSE06": 1.129, "HSE06": 1.125}, {"member": "ZrO2", "r²SCAN+rVV10": 1.36, "r²SCAN": 1.139, "PBEsol": 1.081, "LDA": 1.294, "one-shot HSE06": 1.042, "HSE06": 1.041}, {"member": "Hf0.5Zr0.5O2", "r²SCAN+rVV10": 1.427, "r²SCAN": 1.195, "PBEsol": 1.126, "LDA": 1.342, "one-shot HSE06": 1.083, "HSE06": 1.08, "PBEsol in Quantum ESPRESSO": 1.139}], "agreement": {"margin": 0.02, "all methods": {"on_each_member's_sign": {"agree": 3, "disagree": 0}, "on_each_pair's_order": {"agree": 3, "disagree": 0}}, "r²SCAN against r²SCAN+rVV10": {"on_each_member's_sign": {"agree": 3, "disagree": 0}, "on_each_pair's_order": {"agree": 3, "disagree": 0}, "mean_difference": -0.231, "mean_absolute_difference_as_percent_of_the_mean_size": 16.2, "mean_absolute_difference_in_changes_between_members_as_percent_of_their_mean_size": 14.1}, "PBEsol against r²SCAN+rVV10": {"on_each_member's_sign": {"agree": 3, "disagree": 0}, "on_each_pair's_order": {"agree": 3, "disagree": 0}, "mean_difference": -0.302, "mean_absolute_difference_as_percent_of_the_mean_size": 21.1, "mean_absolute_difference_in_changes_between_members_as_percent_of_their_mean_size": 32.4}, "LDA against r²SCAN+rVV10": {"on_each_member's_sign": {"agree": 3, "disagree": 0}, "on_each_pair's_order": {"agree": 3, "disagree": 0}, "mean_difference": -0.0857, "mean_absolute_difference_as_percent_of_the_mean_size": 6.0, "mean_absolute_difference_in_changes_between_members_as_percent_of_their_mean_size": 28.2}, "one-shot HSE06 against r²SCAN+rVV10": {"on_each_member's_sign": {"agree": 3, "disagree": 0}, "on_each_pair's_order": {"agree": 3, "disagree": 0}, "mean_difference": -0.345, "mean_absolute_difference_as_percent_of_the_mean_size": 24.1, "mean_absolute_difference_in_changes_between_members_as_percent_of_their_mean_size": 38.7}, "HSE06 against r²SCAN+rVV10": {"on_each_member's_sign": {"agree": 3, "disagree": 0}, "on_each_pair's_order": {"agree": 3, "disagree": 0}, "mean_difference": -0.348, "mean_absolute_difference_as_percent_of_the_mean_size": 24.3, "mean_absolute_difference_in_changes_between_members_as_percent_of_their_mean_size": 40.8}}}, {"quantity": "the film's energy over the compound's usual crystal, in meV per cation", "methods_and_checks": ["Single points, in VASP unless another code is named, on r²SCAN+rVV10 structures that the learned potential PET-MAD searched, at 0 K with static nuclei. One-shot HSE06 is HSE06's energy and levels on r²SCAN+rVV10's orbitals, without self-consistency. r²SCAN+rVV10's bare surface energies, as means over Wulff shapes, against 17 measured on oxides, nearly all by calorimetry on powders: 28% off on average (our mark is 25%), and 7 are too large in size; the changes between them are 79% off (mark 50%), and 37 of 49 go the right way. This missed our marks. The measurements disagree too: monoclinic ZrO2 has 3.45 J/m² by its heat of solution (Radha et al., 2009), and 1.93 by that of adsorbing water (Drazin and Castro, 2015). r²SCAN+rVV10's shifts of the outer atoms, against 18 from diffraction on TiO2, Al2O3, MgO and ZnO: 64% off on average (our mark is 40%), and 12 are too large in size; 16 of 18 have the right sign. This missed our marks. A search with twice the effort, from another seed, found a lower form, by over 0.02 J/m², in 0 of 40 bare films that keep their phase. The largest gain was 0.00 J/m², or 0% of their mean surface energy. The records give the forms so found, but a film with no such start may have missed as much."], "members": [{"member": "HfO2", "r²SCAN+rVV10": 510.5, "r²SCAN": 428.5, "PBEsol": 400.1, "LDA": 474.3, "one-shot HSE06": 383.6, "HSE06": 382.2}, {"member": "ZrO2", "r²SCAN+rVV10": 471.0, "r²SCAN": 394.3, "PBEsol": 374.4, "LDA": 447.9, "one-shot HSE06": 360.9, "HSE06": 360.5}, {"member": "Hf0.5Zr0.5O2", "r²SCAN+rVV10": 489.3, "r²SCAN": 410.1, "PBEsol": 386.3, "LDA": 460.3, "one-shot HSE06": 371.5, "HSE06": 370.6}], "agreement": {"margin": 3.0, "all methods": {"on_each_member's_sign": {"agree": 3, "disagree": 0}, "on_each_pair's_order": {"agree": 3, "disagree": 0}}, "r²SCAN against r²SCAN+rVV10": {"on_each_member's_sign": {"agree": 3, "disagree": 0}, "on_each_pair's_order": {"agree": 3, "disagree": 0}, "mean_difference": -79.3, "mean_absolute_difference_as_percent_of_the_mean_size": 16.2, "mean_absolute_difference_in_changes_between_members_as_percent_of_their_mean_size": 13.4}, "PBEsol against r²SCAN+rVV10": {"on_each_member's_sign": {"agree": 3, "disagree": 0}, "on_each_pair's_order": {"agree": 3, "disagree": 0}, "mean_difference": -103.0, "mean_absolute_difference_as_percent_of_the_mean_size": 21.1, "mean_absolute_difference_in_changes_between_members_as_percent_of_their_mean_size": 34.9}, "LDA against r²SCAN+rVV10": {"on_each_member's_sign": {"agree": 3, "disagree": 0}, "on_each_pair's_order": {"agree": 3, "disagree": 0}, "mean_difference": -29.4, "mean_absolute_difference_as_percent_of_the_mean_size": 6.0, "mean_absolute_difference_in_changes_between_members_as_percent_of_their_mean_size": 33.2}, "one-shot HSE06 against r²SCAN+rVV10": {"on_each_member's_sign": {"agree": 3, "disagree": 0}, "on_each_pair's_order": {"agree": 3, "disagree": 0}, "mean_difference": -118.0, "mean_absolute_difference_as_percent_of_the_mean_size": 24.1, "mean_absolute_difference_in_changes_between_members_as_percent_of_their_mean_size": 42.5}, "HSE06 against r²SCAN+rVV10": {"on_each_member's_sign": {"agree": 3, "disagree": 0}, "on_each_pair's_order": {"agree": 3, "disagree": 0}, "mean_difference": -119.0, "mean_absolute_difference_as_percent_of_the_mean_size": 24.3, "mean_absolute_difference_in_changes_between_members_as_percent_of_their_mean_size": 45.1}}}, {"quantity": "the film's gap, in eV", "methods_and_checks": ["Single points, in VASP unless another code is named, on r²SCAN+rVV10 structures that the learned potential PET-MAD searched, at 0 K with static nuclei. One-shot HSE06 is HSE06's energy and levels on r²SCAN+rVV10's orbitals, without self-consistency. The crystals' ionisation energies in HSE06, one-shot or self-consistent, against 9 from photoemission on oxides and GaN: 7% off on average (our mark is 10%), and 3 are too large in size; the changes between them are 71% off (mark 50%), and 24 of 27 go the right way. This missed our marks. A search with twice the effort, from another seed, found a lower form, by over 0.02 J/m², in 0 of 40 bare films that keep their phase. The largest gain was 0.00 J/m², or 0% of their mean surface energy. The records give the forms so found, but a film with no such start may have missed as much. One-shot gaps are wider than self-consistent ones by 10% in TiO2, 32% in CeO2, and within 5% of them in our other compounds that had both."], "members": [{"member": "HfO2", "r²SCAN+rVV10": 4.28, "one-shot HSE06": 5.5, "HSE06": 5.38}, {"member": "ZrO2", "r²SCAN+rVV10": 3.97, "one-shot HSE06": 5.16, "HSE06": 5.05}, {"member": "Hf0.5Zr0.5O2", "r²SCAN+rVV10": 4.04, "one-shot HSE06": 5.24, "HSE06": 5.13}], "agreement": {"margin": 0.05, "all methods": {"on_each_member's_sign": {"agree": 3, "disagree": 0}, "on_each_pair's_order": {"agree": 3, "disagree": 0}}, "one-shot HSE06 against r²SCAN+rVV10": {"on_each_member's_sign": {"agree": 3, "disagree": 0}, "on_each_pair's_order": {"agree": 3, "disagree": 0}, "mean_difference": 1.2, "mean_absolute_difference_as_percent_of_the_mean_size": 29.4, "mean_absolute_difference_in_changes_between_members_as_percent_of_their_mean_size": 9.7}, "HSE06 against r²SCAN+rVV10": {"on_each_member's_sign": {"agree": 3, "disagree": 0}, "on_each_pair's_order": {"agree": 3, "disagree": 0}, "mean_difference": 1.09, "mean_absolute_difference_as_percent_of_the_mean_size": 26.6, "mean_absolute_difference_in_changes_between_members_as_percent_of_their_mean_size": 6.5}}}, {"quantity": "the crystal's ionisation energy through the film's faces, as their mean, in eV", "methods_and_checks": ["Single points, in VASP unless another code is named, on r²SCAN+rVV10 structures that the learned potential PET-MAD searched, at 0 K with static nuclei. One-shot HSE06 is HSE06's energy and levels on r²SCAN+rVV10's orbitals, without self-consistency. The crystals' ionisation energies in HSE06, one-shot or self-consistent, against 9 from photoemission on oxides and GaN: 7% off on average (our mark is 10%), and 3 are too large in size; the changes between them are 71% off (mark 50%), and 24 of 27 go the right way. This missed our marks. A search with twice the effort, from another seed, found a lower form, by over 0.02 J/m², in 0 of 40 bare films that keep their phase. The largest gain was 0.00 J/m², or 0% of their mean surface energy. The records give the forms so found, but a film with no such start may have missed as much. One-shot gaps are wider than self-consistent ones by 10% in TiO2, 32% in CeO2, and within 5% of them in our other compounds that had both."], "members": [{"member": "HfO2", "r²SCAN+rVV10": 7.27, "one-shot HSE06": 8.01, "HSE06": 7.97}, {"member": "ZrO2", "r²SCAN+rVV10": 7.16, "one-shot HSE06": 7.89, "HSE06": 7.85}, {"member": "Hf0.5Zr0.5O2", "r²SCAN+rVV10": 7.21, "one-shot HSE06": 7.94, "HSE06": 7.9}], "agreement": {"margin": 0.05, "all methods": {"on_each_member's_sign": {"agree": 3, "disagree": 0}, "on_each_pair's_order": {"agree": 2, "disagree": 0, "too_close_to_tell": 1}}, "one-shot HSE06 against r²SCAN+rVV10": {"on_each_member's_sign": {"agree": 3, "disagree": 0}, "on_each_pair's_order": {"agree": 2, "disagree": 0, "too_close_to_tell": 1}, "mean_difference": 0.733, "mean_absolute_difference_as_percent_of_the_mean_size": 10.2, "mean_absolute_difference_in_changes_between_members_as_percent_of_their_mean_size": 9.1}, "HSE06 against r²SCAN+rVV10": {"on_each_member's_sign": {"agree": 3, "disagree": 0}, "on_each_pair's_order": {"agree": 2, "disagree": 0, "too_close_to_tell": 1}, "mean_difference": 0.693, "mean_absolute_difference_as_percent_of_the_mean_size": 9.6, "mean_absolute_difference_in_changes_between_members_as_percent_of_their_mean_size": 9.1}}}, {"quantity": "the mean surface stress, in N/m", "methods_and_checks": ["Single points, in VASP unless another code is named, on r²SCAN+rVV10 structures that the learned potential PET-MAD searched, at 0 K with static nuclei. One-shot HSE06 is HSE06's energy and levels on r²SCAN+rVV10's orbitals, without self-consistency. It hasn't been checked against measurements. A search with twice the effort, from another seed, found a lower form, by over 0.02 J/m², in 0 of 40 bare films that keep their phase. The largest gain was 0.00 J/m², or 0% of their mean surface energy. The records give the forms so found, but a film with no such start may have missed as much."], "members": [{"member": "HfO2", "r²SCAN+rVV10": 3.17}, {"member": "ZrO2", "r²SCAN+rVV10": 2.91}, {"member": "Hf0.5Zr0.5O2", "r²SCAN+rVV10": 3.05}]}]}